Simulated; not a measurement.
{"material": "Nb₄N₅ on SiGe(001)", "family": "metallic compounds on silicon and germanium", "design": {"semiconductor": "SiGe", "face": "(001)", "contact": "Nb4N5"}, "name": "Nb₄N₅ on SiGe(001)", "semiconductor": "SiGe", "semiconductor_face": "(001)", "contact": "Nb4N5", "contact_structure": "relaxed from COD 1539323", "contact_space_group": "I4/m", "spin": "none, so any magnetic order is left out", "terminating_element": null, "segregated_element": null, "method": "Periodic cells of alternating semiconductor and contact, each with two interfaces and its own orientation of the contact, which takes the strain. The learned potential PET-MAD chose each cell's endings and arrangement. Our DFT code then relaxed all but the semiconductor's middle in r²SCAN (PAW, 480 eV). A barrier joins r²SCAN's Fermi level to the bulk's HSE06 band edges through the electrostatic potential in that middle, with spin–orbit coupling in the valence edge. It and the interface energy are means of the cell's two interfaces. The interface energy is against the bulk semiconductor and the strained contact, whose strain energy is the learned potential's, at the chemical potentials given, which are in the middle of any range that is left free, and against the pure element for any added atoms. That with no reservoir has each cell at the potentials that favour it least, of those that the two crystals allow. A relaxation has settled once its forces are under 0.12 eV/Å and the next step promises under 0.03 eV, or once they are under 0.35 eV/Å and two steps have gained under 0.03 eV.", "check_against_measurements": {"summary": "This method failed its comparison with measurements on such contacts. Against published barriers of 12 compound contacts on Si and Ge, half of them sputtered nitrides and most with one reading, it was 0.30 eV off (root mean square). The difference between two contacts was 0.36 eV off, which is worse than the 0.26 eV of predicting none, and had the right sign in only 7 of 18 pairs that differ by 0.2 eV or more. Three of the nitrides, including the worst miss, had an amorphous layer at the interface, which the calculation lacks, but it fails without them too. SiGe and interface energies are unchecked. So these values are this method's, and aren't known to be a real contact's.", "properties": {}}, "notes": ["with one cell, the barrier is that of the arrangement found, and another search could give a different one", "every interface is clean and at 0 K; the search lets the outer 3 to 4 Å of each crystal mix, which for a reactive metal can take up most or all of the contact, as that may be only 11 Å thick", "the search is short and can miss the lowest arrangement, and the barriers have no image lowering or band bending", "the k-mesh is shifted to leave out the zone's centre, so states at a band's very edge aren't sampled; a negative barrier means that the Fermi level lies in the band, and its size is rough", "VASP supplied the band edges' small steps from the k-mesh to the true extrema, and the spin–orbit shift", "SiGe is an ordered crystal, which stands for the alloy with equal parts"], "caution": "Some of these results are doubtful; see the notes after them.", "electron_barrier_eV": 0.87, "hole_barrier_eV": 0.17, "hse06_band_gap_eV": 1.03, "interface_energy_J_per_m2": 1.66, "interface_energy_with_no_reservoir_J_per_m2": 1.77, "values_are": "means over the cells", "cells_without_a_result": 0, "barrier_standard_error_eV": 0.16, "barrier_standard_error_is": "from the difference between a cell's two interfaces", "chemical_potentials_against_the_elements_eV": {"Si": 0.01, "Ge": 0.01, "Nb": -1.39, "N": -1.11}, "cells": [{"contact_face": "(110)", "contact_strains_percent": [4.4, -5.7], "area_angstrom2": 61.5, "formula": "Ge37N42Nb33Si37", "electron_barrier_eV": 0.87, "hole_barrier_eV": 0.17, "interface_energy_J_per_m2": 1.66, "rough_electron_barriers_at_the_semiconductors_upper_and_lower_faces_from_the_field_in_its_middle_eV": [1.02, 0.71], "k_mesh": [6, 2, 1], "largest_force_eV_per_angstrom": 0.177, "relaxation_settled": true, "thickest_mixed_layer_angstrom": 0.0, "contact_atoms": 75, "contact_atoms_over_3.6_angstrom_from_the_semiconductors": 51, "structure_from_the_learned_potential": {"lattice_angstrom": [[3.921, 3.921, 0.0], [-7.841, 7.841, 0.0], [-3.901, 1.807, 40.042]], "species": ["N", "N", "N", "Nb", "Nb", "N", "Nb", "N", "N", "Nb", "Nb", "Nb", "N", "N", "N", "Nb", "Nb", "N", "N", "Nb", "N", "Si", "Si", "Ge", "Ge", "Ge", "Ge", "Si", "Si", "Si", "Si", "Ge", "Ge", "Ge", "Ge", "Si", "Si", "Si", "Si", "Ge", "Ge", "Ge", "Ge", "Si", "Si", "Si", "Si", "Ge", "Ge", "Ge", "Ge", "Si", "Si", "Si", "Si", "Ge", "Ge", "Ge", "Ge", "Si", "Si", "Si", "Si", "Ge", "Ge", "Ge", "Ge", "Si", "Si", "Si", "Si", "Ge", "Ge", "Ge", "Ge", "Si", "Si", "Si", "Si", "Ge", "Ge", "Ge", "Ge", "Si", "Si", "Si", "Si", "Ge", "Ge", "Ge", "Ge", "Si", "Ge", "Si", "Si", "N", "N", "N", "Nb", "Nb", "Nb", "N", "N", "N", "Nb", "Nb", "Nb", "N", "N", "N", "N", "N", "N", "Nb", "Nb", "Nb", "N", "N", "N", "Nb", "Nb", "Nb", "N", "N", "N", "Nb", "Nb", "Nb", "N", "N", "N", "Nb", "Nb", "Nb", "N", "N", "N", "N", "N", "N", "Nb", "Nb", "Nb", "N", "N", "N", "Nb", "Nb", "Nb"], "cartesian_positions_angstrom": [[-2.451, 4.744, -15.781], [1.476, 3.424, -15.745], [-2.402, 9.981, -15.746], [-1.675, 6.529, -14.804], [-5.59, 7.921, -14.77], [-3.634, 7.206, -14.793], [2.263, 5.27, -14.727], [0.279, 5.871, -14.697], [0.28, 0.661, -14.668], [-2.778, 3.894, -14.048], [1.155, 2.582, -13.996], [-2.781, 9.118, -13.964], [-4.767, 9.708, -13.724], [-0.888, 3.103, -13.656], [-0.842, 8.21, -13.331], [-4.043, 6.303, -13.022], [-0.2, 4.824, -12.979], [-2.1, 5.571, -12.919], [-5.999, 6.945, -12.888], [-4.085, 11.39, -12.875], [1.791, 4.262, -12.848], [-0.943, 7.942, -11.511], [-3.286, 8.095, -11.313], [0.079, 1.44, -10.669], [-0.009, 5.873, -10.52], [-3.958, 10.164, -10.261], [-3.964, 5.992, -10.217], [-1.885, 1.924, -9.223], [1.861, 1.918, -9.063], [-1.905, 5.829, -9.015], [-5.935, 6.003, -8.876], [1.895, 3.932, -7.718], [-1.916, 3.838, -7.684], [-1.947, 7.836, -7.633], [-5.866, 7.924, -7.514], [3.861, 3.928, -6.259], [0.0, 3.92, -6.251], [-3.89, 3.908, -6.27], [-3.883, 7.85, -6.211], [0.0, 1.96, -4.852], [0.0, 5.881, -4.852], [-3.921, 5.881, -4.852], [-3.921, 9.802, -4.852], [-1.96, 9.802, -3.465], [1.96, 1.96, -3.465], [-1.96, 1.96, -3.465], [-1.96, 5.881, -3.465], [-5.881, 7.841, -2.079], [1.96, 3.921, -2.079], [-1.96, 3.921, -2.079], [-1.96, 7.841, -2.079], [-3.921, 3.921, -0.693], [-3.921, 7.841, -0.693], [3.921, 3.921, -0.693], [0.0, 3.921, -0.693], [-3.921, 5.881, 0.693], [-3.921, 9.802, 0.693], [0.0, 1.96, 0.693], [0.0, 5.881, 0.693], [-1.96, 1.96, 2.079], [-1.96, 5.881, 2.079], [-5.881, 5.881, 2.079], [1.96, 1.96, 2.079], [-1.96, 3.921, 3.465], [-1.96, 7.841, 3.465], [-5.881, 7.841, 3.465], [1.96, 3.921, 3.465], [3.921, 3.921, 4.852], [0.0, 3.921, 4.852], [0.0, 7.841, 4.852], [-3.921, 7.841, 4.852], [0.025, 1.966, 6.245], [0.001, 5.877, 6.254], [-3.94, 5.872, 6.24], [-3.925, 9.802, 6.233], [-1.987, 5.862, 7.628], [-1.932, 1.959, 7.629], [-1.987, 9.808, 7.636], [-5.856, 9.802, 7.656], [-2.062, 7.831, 8.997], [-1.959, 3.904, 9.029], [2.065, 3.932, 9.038], [-5.88, 7.835, 9.056], [-0.102, 7.823, 10.328], [0.084, 3.917, 10.359], [-3.973, 7.843, 10.508], [-7.768, 7.822, 10.542], [-0.031, 5.88, 11.72], [-4.033, 5.797, 11.786], [0.135, 2.024, 11.826], [-3.892, 9.773, 11.986], [-2.021, 5.11, 12.89], [-1.937, 2.689, 12.925], [-1.925, 9.232, 13.377], [1.97, 2.262, 13.442], [1.71, 3.725, 14.413], [-6.138, 6.584, 14.547], [-2.257, 5.433, 14.572], [2.187, 5.379, 15.25], [-5.595, 8.2, 15.342], [-1.564, 7.166, 15.419], [0.402, 6.554, 15.556], [-3.596, 7.87, 15.611], [0.269, 1.252, 15.626], [-2.716, 4.472, 16.21], [1.078, 3.023, 16.447], [-2.838, 9.614, 16.494], [-4.738, 5.004, 16.458], [-0.879, 3.664, 16.487], [-4.802, 10.194, 16.513], [-1.982, 6.273, 17.268], [-5.918, 7.574, 17.343], [1.91, 4.926, 17.335], [-0.105, 0.24, 17.508], [-0.059, 5.462, 17.504], [-4.017, 6.764, 17.51], [-3.199, 8.654, 18.39], [-3.194, 3.435, 18.36], [0.707, 2.128, 18.388], [-5.133, 9.392, 18.516], [-1.197, 8.048, 18.449], [-1.242, 2.858, 18.492], [-4.402, 11.133, 19.407], [-4.385, 5.888, 19.386], [-0.488, 4.602, 19.374], [-3.62, 7.642, 20.246], [0.283, 6.314, 20.242], [0.282, 1.103, 20.246], [-5.541, 8.427, 20.445], [-1.597, 7.152, 20.442], [-1.623, 1.909, 20.45], [-4.762, 10.326, 21.256], [-4.746, 5.12, 21.225], [-0.835, 3.804, 21.24], [-2.867, 9.469, 21.415], [-2.872, 4.25, 21.428], [1.052, 2.959, 21.405], [-0.037, 0.35, 22.274], [-3.948, 6.878, 22.269], [-0.043, 5.57, 22.283], [-5.989, 7.36, 22.402], [-2.07, 6.021, 22.47], [1.858, 4.734, 22.427], [-5.202, 9.235, 23.222], [-1.278, 7.931, 23.265], [-1.274, 2.714, 23.233], [0.731, 2.182, 23.412], [-3.205, 8.649, 23.38], [-3.219, 3.431, 23.393]]}, "structure_relaxed_in_r2scan": {"lattice_angstrom": [[3.921, 3.921, 0.0], [-7.841, 7.841, 0.0], [-3.892, 1.842, 40.079]], "species": ["N", "N", "N", "Nb", "Nb", "N", "Nb", "N", "N", "Nb", "Nb", "Nb", "N", "N", "N", "Nb", "Nb", "N", "N", "Nb", "N", "Si", "Si", "Ge", "Ge", "Ge", "Ge", "Si", "Si", "Si", "Si", "Ge", "Ge", "Ge", "Ge", "Si", "Si", "Si", "Si", "Ge", "Ge", "Ge", "Ge", "Si", "Si", "Si", "Si", "Ge", "Ge", "Ge", "Ge", "Si", "Si", "Si", "Si", "Ge", "Ge", "Ge", "Ge", "Si", "Si", "Si", "Si", "Ge", "Ge", "Ge", "Ge", "Si", "Si", "Si", "Si", "Ge", "Ge", "Ge", "Ge", "Si", "Si", "Si", "Si", "Ge", "Ge", "Ge", "Ge", "Si", "Si", "Si", "Si", "Ge", "Ge", "Ge", "Ge", "Si", "Ge", "Si", "Si", "N", "N", "N", "Nb", "Nb", "Nb", "N", "N", "N", "Nb", "Nb", "Nb", "N", "N", "N", "N", "N", "N", "Nb", "Nb", "Nb", "N", "N", "N", "Nb", "Nb", "Nb", "N", "N", "N", "Nb", "Nb", "Nb", "N", "N", "N", "Nb", "Nb", "Nb", "N", "N", "N", "N", "N", "N", "Nb", "Nb", "Nb", "N", "N", "N", "Nb", "Nb", "Nb"], "cartesian_positions_angstrom": [[-2.428, 4.8, -15.777], [1.474, 3.47, -15.761], [-2.459, 10.035, -15.792], [-1.641, 6.687, -14.771], [-5.604, 7.816, -14.804], [-3.639, 7.193, -14.826], [2.266, 5.372, -14.741], [0.266, 5.894, -14.641], [0.277, 0.676, -14.65], [-2.771, 3.922, -14.062], [1.187, 2.604, -14.001], [-2.829, 9.124, -13.946], [-4.794, 9.699, -13.768], [-0.89, 3.104, -13.66], [-0.856, 8.193, -13.249], [-4.047, 6.325, -13.038], [-0.211, 4.841, -12.987], [-2.089, 5.61, -12.932], [-5.993, 6.953, -12.848], [-4.062, 11.434, -12.926], [1.808, 4.295, -12.876], [-0.956, 7.95, -11.468], [-3.304, 8.11, -11.274], [0.068, 1.342, -10.623], [-0.012, 5.889, -10.512], [-3.959, 10.186, -10.217], [-3.971, 5.993, -10.205], [-1.898, 1.906, -9.207], [1.859, 1.894, -9.034], [-1.906, 5.83, -9.011], [-5.936, 5.998, -8.845], [1.882, 3.914, -7.697], [-1.913, 3.833, -7.682], [-1.954, 7.824, -7.626], [-5.863, 7.912, -7.482], [3.857, 3.927, -6.25], [-0.009, 3.919, -6.237], [-3.891, 3.908, -6.269], [-3.881, 7.847, -6.195], [0.0, 1.96, -4.852], [0.0, 5.881, -4.852], [-3.921, 5.881, -4.852], [-3.921, 9.802, -4.852], [-1.96, 9.802, -3.465], [1.96, 1.96, -3.465], [-1.96, 1.96, -3.465], [-1.96, 5.881, -3.465], [-5.881, 7.841, -2.079], [1.96, 3.921, -2.079], [-1.96, 3.921, -2.079], [-1.96, 7.841, -2.079], [-3.921, 3.921, -0.693], [-3.921, 7.841, -0.693], [3.921, 3.921, -0.693], [0.0, 3.921, -0.693], [-3.921, 5.881, 0.693], [-3.921, 9.802, 0.693], [0.0, 1.96, 0.693], [0.0, 5.881, 0.693], [-1.96, 1.96, 2.079], [-1.96, 5.881, 2.079], [-5.881, 5.881, 2.079], [1.96, 1.96, 2.079], [-1.96, 3.921, 3.465], [-1.96, 7.841, 3.465], [-5.881, 7.841, 3.465], [1.96, 3.921, 3.465], [3.921, 3.921, 4.852], [0.0, 3.921, 4.852], [0.0, 7.841, 4.852], [-3.921, 7.841, 4.852], [0.017, 1.97, 6.24], [0.003, 5.878, 6.248], [-3.932, 5.873, 6.234], [-3.92, 9.804, 6.225], [-1.979, 5.874, 7.619], [-1.936, 1.97, 7.625], [-1.98, 9.817, 7.621], [-5.858, 9.804, 7.63], [-2.049, 7.846, 8.976], [-1.963, 3.924, 9.019], [2.06, 3.926, 9.008], [-5.872, 7.847, 9.03], [-0.102, 7.858, 10.308], [0.088, 3.938, 10.321], [-3.965, 7.854, 10.466], [-7.771, 7.826, 10.492], [0.008, 5.908, 11.673], [-4.018, 5.834, 11.774], [0.151, 2.023, 11.768], [-3.87, 9.777, 11.944], [-1.975, 5.145, 12.799], [-1.919, 2.726, 12.852], [-1.917, 9.293, 13.378], [1.948, 2.269, 13.368], [1.667, 3.704, 14.345], [-6.185, 6.63, 14.573], [-2.154, 5.518, 14.481], [2.135, 5.423, 15.203], [-5.508, 8.247, 15.287], [-1.541, 7.342, 15.416], [0.41, 6.631, 15.578], [-3.6, 7.869, 15.484], [0.229, 1.288, 15.55], [-2.646, 4.531, 15.995], [1.074, 3.188, 16.27], [-2.868, 9.621, 16.46], [-4.68, 5.004, 16.486], [-0.922, 3.669, 16.562], [-4.889, 10.194, 16.525], [-2.056, 6.26, 17.224], [-5.902, 7.589, 17.306], [1.929, 4.963, 17.382], [-0.063, 0.299, 17.296], [-0.069, 5.494, 17.565], [-4.107, 6.672, 17.567], [-3.269, 8.636, 18.311], [-3.247, 3.481, 18.432], [0.655, 2.055, 18.338], [-5.145, 9.516, 18.571], [-1.262, 7.943, 18.44], [-1.378, 2.818, 18.472], [-4.39, 11.201, 19.349], [-4.438, 5.916, 19.424], [-0.498, 4.581, 19.371], [-3.639, 7.735, 20.26], [0.262, 6.287, 20.304], [0.267, 1.044, 20.277], [-5.592, 8.437, 20.475], [-1.624, 7.155, 20.462], [-1.61, 1.938, 20.443], [-4.77, 10.335, 21.249], [-4.769, 5.162, 21.259], [-0.822, 3.864, 21.262], [-2.89, 9.491, 21.42], [-2.906, 4.262, 21.463], [1.05, 2.984, 21.453], [-0.042, 0.407, 22.313], [-3.953, 6.926, 22.278], [-0.06, 5.61, 22.386], [-6.038, 7.357, 22.446], [-2.063, 6.042, 22.455], [1.841, 4.82, 22.363], [-5.249, 9.241, 23.23], [-1.305, 7.968, 23.264], [-1.299, 2.741, 23.222], [0.738, 2.285, 23.511], [-3.219, 8.764, 23.47], [-3.231, 3.534, 23.491]]}}], "notes_on_the_results": {"notes": ["at hole barriers under 0.13 eV the Fermi level is inside r²SCAN's own valence band, whose holes may hold the barrier up", "the search could add or remove atoms at the chemical potentials given, as if from a reservoir, and the interface energy includes what that gained; had the two crystals been their only source, with pure elements left over, the same cells would give 1.77 J/m², or less if those elements reacted in turn"]}, "run_times": ["structure search with the learned potential PET-MAD (149 atoms): 1,050 s on 16 vCPUs (AMD EPYC).", "r²SCAN relaxation in our DFT code (149 atoms): 436 s on 16 vCPUs (Intel Xeon).", "r²SCAN single point in our DFT code (149 atoms): 459 s on 16 vCPUs (AMD EPYC)."]}